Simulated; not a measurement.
{"formula": "Ba6Bi4O", "space_group": "P4/mnc", "property": "band gap and magnetic moments under pressure", "method": {"name": "r²SCAN+rVV10, from cells of slightly less and more volume with the shape and atoms relaxed, at 0 K", "program": "dft", "known_error": "In our tests of r²SCAN on nine mostly stiff crystals without moments, the gap's dE/d ln V was on average 1.0 eV from the measured one and its dE/dP 7 meV per GPa, though a soft crystal's error per GPa can be many times that, and those tests say nothing of a magnet's slopes."}, "notes": ["The remaining notes are on the crystal's structure and ground state.", "The ground state's band edges weren't searched for again with spin–orbit coupling, so its gap with that may be too wide. The ground state's two gaps alone don't show whether spin–orbit coupling has inverted the bands.", "Without spin–orbit coupling, the gap in r²SCAN+rVV10 of a compound of Pb, Bi or Po can be far wider than the real one, as it is in PbTe and Bi₂Te₃.", "With spin–orbit coupling a gap in r²SCAN+rVV10 is usually too narrow, unless the bands are inverted, so it needn't be nearer the real one than the gap without.", "r²SCAN+rVV10 can choose the wrong magnetic order, or give one to a crystal that really has none."], "caution": "Some of these results are doubtful; see the notes after them.", "structure": {"cell": {"a": 9.24, "c": 10.032}, "sites": [["Ba", "4e", 0, 0, 0.2407], ["Ba", "8h", 0.1363, 0.3126, 0], ["Bi", "8g", 0.1352, 0.6352, 0.25], ["O", "2a", 0, 0, 0]], "relaxed_in": "r²SCAN+rVV10", "starting_structure": "a calculated one from the Alexandria database"}, "values": {"gap_slope_with_pressure_meV_per_GPa": -23.9, "gap_slope_with_log_volume_eV": 0.68, "least_direct_gap_slope_with_log_volume_eV": 0.66, "log_moment_slope_with_log_volume": 0.58, "hydrostatic_bulk_modulus_GPa": 28.6}, "ground_state": {"method": "r²SCAN+rVV10", "program": "dft", "energy_above_hull_meV_per_atom": 102, "band_gap_eV": 0.17, "band_gap_with_spin_orbit_eV": 0.06, "magnetic_order": "antiferromagnetic"}, "notes_on_the_results": {"notes": ["With 1% less and more volume (steps of 0.01 in ln V), and the shape and atoms relaxed, in the same magnetic order, the pressure changes by +0.29 and −0.28 GPa, which is a bulk modulus of 28.6 GPa. Each 1% of volume changes a by 0.33% and c by 0.33%.", "The r²SCAN+rVV10 gap changes by −7 meV when squeezed and by +7 meV when stretched, so dE/d ln V is 0.68 eV and dE/dP is −23.9 meV per GPa.", "The least direct gap changes by −7 meV when squeezed and by +6 meV when stretched, so its dE/d ln V is 0.66 eV and its dE/dP is −22.9 meV per GPa.", "The integral of the spin density's size, which is 0.17 μB per atom, changes by −0.59% when squeezed and by +0.57% when stretched, so d ln m/d ln V is 0.58.", "A slope of under 1 eV in the volume is within the method's error, so even its sign is unsure.", "Spin–orbit coupling more than halves the gap in r²SCAN+rVV10, so these values, which leave it out, may be far off."]}, "run_times": {"this_property": ["r²SCAN+rVV10 relaxation in a fixed cell, 7 runs (44 atoms, 3×3×3 k-mesh, spin-polarised): from 37 s (1 step) to 4.6 min (3 steps) on 16 vCPUs, summing to 13 min.", "r²SCAN+rVV10 single point with band energies, 3 runs (44 atoms, 3×3×3 k-mesh, spin-polarised): from 88 s (bands at 27 k-points) to 2.2 min (bands at 28 k-points) on 16 vCPUs, summing to 5.3 min.", "Together these used 4.9 vCPU-hours."]}}